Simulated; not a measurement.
{"formula": "Ta6FeGa2", "space_group": "P-62m", "property": "magnetocrystalline anisotropy and orbital moments", "method": {"name": "r²SCAN with spin–orbit coupling, in the projected form, by second variation, summed by tetrahedra", "program": "dft", "known_error": "On 20 ferromagnetic metals in our tests, given their measured structures and orders, it had the measured easy direction for 16 and the anisotropy constant within a factor of two for 10, but another order can reverse its sign. r²SCAN has no unique form for spins that can tilt. On 60 random magnets with small cells, in the DFT code but with smearing, older PAW data and coarser k-meshes, the spin–orbit part in its multicollinear form, which we trust less, differed from the projected form's by a median of 21%, and had the other sign for 6. In the projected form, second variation came within 10% of self-consistent runs for 56 of the 58 of those that had both."}, "notes": ["The anisotropy is for 0 K, and includes the dipolar energy. We haven't tested the orbital moments against measurements.", "An element's sites are numbered as they come in the structure.", "The remaining notes are on the crystal's structure and ground state.", "r²SCAN puts the magnetic metals Cr, Fe and Co too low in energy beside many of their compounds, so one that has been made can seem unstable, most of all where that element is among its competing phases."], "caution": "Some of these results are doubtful; see the notes after them.", "structure": {"cell": {"a": 7.205, "c": 3.293}, "sites": [["Ta", "3f", 0.407, 0, 0], ["Ta", "3g", 0.7466, 0, 0.5], ["Fe", "1a", 0, 0, 0], ["Ga", "2d", "1/3", "2/3", 0.5]], "relaxed_in": "r²SCAN", "starting_structure": "a calculated one from the Open Quantum Materials Database"}, "values": {"anisotropy_constant_MJ_per_m3": -0.093, "anisotropy_energy_meV_per_magnetic_atom": -0.086, "easy_plane_at_right_angles_to": "c", "direction_is_clear_of_the_k_point_error": false, "orbital_moments_μB": {"spins along c": {"Ta1": 0.001, "Ta2": -0.018, "Fe": 0.036}, "spins along a": {"Ta1": 0.002, "Ta2": -0.01, "Fe": 0.037}}}, "ground_state": {"method": "r²SCAN", "program": "dft", "energy_above_hull_meV_per_atom": 30, "magnetic_order": "ferromagnetic", "kind_of_order_is_decided_in_this_method": false}, "notes_on_the_results": {"notes": ["Spin–orbit coupling is added to the collinear state by second variation. In r²SCAN the spin moments within atomic spheres are Ta2 −0.07, Fe 0.74 μB.", "The spins come out lying in the plane at right angles to c. Along c they cost 0.086 meV per magnetic atom more, so K = −0.093 MJ/m³, to within about 0.068 from the k-points and how they are summed. K is too near its error, so which direction is easier isn't settled.", "In meV per magnetic atom, the energy along a less that along c is made of +0.018 from spin–orbit coupling in second variation with smearing, −0.104 from removing the smearing and +0.001 from the dipolar fields between the atoms (without a sample's shape). Half the change in each element's spin–orbit energy is Ta +0.124, Fe −0.044, Ga −0.001. That splits what two elements cause together equally between them, and would add up to the first part if second order were exact. Here the shares add up to +0.080, which is far from it, so they are at best a rough guide to which element causes the anisotropy.", "Orbital moments are means over a site's atoms, projected on orthogonalised (Löwdin) atomic orbitals, in second variation, and positive where parallel to the atom's spin.", "The elements' parts add up to far more than the first part, as second order isn't enough, so second variation may be far off a self-consistent result.", "The dipolar part is summed over the spin density of the run without spin–orbit coupling. It leaves out each atom's field on itself, taking an atom to be all the points that lie nearest to it. With touching spheres as the atoms, it would be +0.000 meV per magnetic atom, in place of +0.001.", "In its projected form, r²SCAN sees the spin density only along the direction that is being tested, so a tilt of the spins away from that direction has no exchange field.", "By the DFT code's own check, second variation's spin–orbit part may be off even in sign, through terms of higher order in the coupling or too coarse a k-mesh.", "The finest k-mesh has 7,425 points. The directions' energies are summed on it by tetrahedra, which have no smearing but converge more slowly with the k-mesh. The density, the spin and orbital moments and the elements' shares have a Gaussian smearing of 0.1 eV. The PAW data and the cutoff, of 561 eV, are the defaults of the DFT code.", "The remaining notes are on the crystal's structure and ground state.", "The magnetic order is undecided, since the lowest states are too close to rank with confidence. DFT often gives a metal weak moments that the real one lacks, so this one's may not be real."]}, "run_times": {"this_property": ["r²SCAN single point (9 atoms, 275 k-points, spin-polarised): 41 s on 4 vCPUs (Intel Xeon).", "NumPy and SciPy, dipolar sum over the spin density: 6 s on 4 vCPUs (Intel Xeon).", "r²SCAN single point with force-theorem magnetic anisotropy, continued from the converged state, 2 runs (9 atoms, 275 k-points, spin-polarised): 5.3 min (2,200-point k-mesh for the non-self-consistent bands) and 9.1 min (7,425-point k-mesh for the non-self-consistent bands) on 4 vCPUs (Intel Xeon).", "Together these used 61 vCPU-minutes."]}}